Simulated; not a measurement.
{"formula": "C10H13NO4", "space_group": "P-1", "property": "effective masses", "method": {"name": "r²SCAN+rVV10 without spin–orbit coupling or phonons, as the bare bands' conductivity masses, averaged over each edge's carriers at 300 K", "program": "The DFT code and BoltzTraP2 26.3.1"}, "notes": ["A carrier's mass is the harmonic mean over directions.", "The distance to the next band is the least at one k-point, among the states within 0.1 eV of the edge.", "A density-of-states mass gives the effective density of states at 300 K, and can lie under the conductivity mass where a band isn't parabolic.", "Values are capped at 50 mₑ. A heavier mass is only rough, and the interpolation's noise can make it far too light.", "Coordinates of k are in the reciprocal axes of the conventional cell.", "The remaining notes are on the crystal's structure and ground state.", "In a crystal of molecules, the gap in r²SCAN+rVV10 was typically 35 to 45% narrower than by G₀W₀ in our tests."], "structure": {"cell": {"a": 5.323, "b": 8.801, "c": 10.173, "alpha": 92.8, "beta": 91.6, "gamma": 101.45}, "sites": [["C", "2i", 0.0164, 0.2424, 0.0508], ["C", "2i", 0.0412, 0.1013, 0.2532], ["C", "2i", 0.0434, 0.6724, 0.1598], ["C", "2i", 0.1426, 0.3487, 0.4738], ["C", "2i", 0.1408, 0.229, 0.1728], ["C", "2i", 0.2299, 0.8578, 0.0023], ["C", "2i", 0.2927, 0.7834, 0.1296], ["C", "2i", 0.3163, 0.2418, 0.4271], ["C", "2i", 0.3815, 0.331, 0.21], ["C", "2i", 0.4813, 0.2016, 0.5372], ["H", "2i", 0.0194, 0.2912, 0.5477], ["H", "2i", 0.0214, 0.3756, 0.3935], ["H", "2i", 0.0657, 0.2781, 0.7657], ["H", "2i", 0.0708, 0.5591, 0.1894], ["H", "2i", 0.2004, 0.9763, 0.0193], ["H", "2i", 0.258, 0.4556, 0.5191], ["H", "2i", 0.2747, 0.4198, 0.9794], ["H", "2i", 0.3567, 0.8703, 0.2096], ["H", "2i", 0.3776, 0.8648, 0.9296], ["H", "2i", 0.3587, 0.1352, 0.6073], ["H", "2i", 0.4453, 0.7191, 0.1142], ["H", "2i", 0.3847, 0.8668, 0.5011], ["H", "2i", 0.4125, 0.692, 0.4119], ["O", "2i", 0.1336, 0.0078, 0.7771], ["O", "2i", 0.1684, 0.0986, 0.3713], ["O", "2i", 0.4864, 0.3161, 0.3308], ["O", "2i", 0.5045, 0.4269, 0.1404], ["N", "2i", 0.1032, 0.3453, 0.9651]], "relaxed_in": "r²SCAN+rVV10", "starting_structure": "a measured one from the Crystallography Open Database"}, "values": {"electron_mass_mₑ": 5.3, "electron_masses_by_direction_mₑ": {"at 16° from the normal to the bc plane": 2.3, "at 16° from b": 9.3, "normal to the ab plane": 47}, "electron_density_of_states_mass_mₑ": 8.1, "effective_density_of_conduction_states_at_300_K_per_cm3": 5.7e+20, "conduction_bottom_at": "near k = (0.39, 0.02, 0.21)", "distance_to_the_next_conduction_band_eV": 0.0, "hole_mass_mₑ": 23, "hole_masses_by_direction_mₑ": {"at 8° from b": 13, "at 4° from the normal to the ab plane": 26, "at 9° from the normal to the bc plane": "over 50"}, "hole_density_of_states_mass_mₑ": 10, "effective_density_of_valence_states_at_300_K_per_cm3": 8.3e+20, "valence_top_at": "zone-boundary point k = (0.5, −0.5, 0)", "distance_to_the_next_valence_band_eV": 0.08}, "ground_state": {"method": "r²SCAN+rVV10", "program": "dft", "energy_above_hull_meV_per_atom": 155, "magnetic_order": "none"}, "notes_on_the_results": {"notes": ["Holes, whose edge lies at the zone-boundary point k = (0.5, −0.5, 0): 13.4 mₑ at 8° from b, 25.5 at 4° from the normal to the ab plane and 61 at 9° from the normal to the bc plane, with a harmonic mean of 23.1. Their density-of-states mass, with all bands and valleys, is 10.3 mₑ. At the edge's own wavevector, the next band lies 0.31 eV lower. Among the states within 0.1 eV of the edge, that vertical distance falls to about 0.08 eV.", "The remaining notes are on the crystal's structure and ground state.", "Its volume ends 9% smaller than in the measured structure from which it began. The calculation leaves out thermal and zero-point expansion."], "on_the_method": {"known_error": "We have no test on crystals of molecules or on bands as narrow as its electrons' and holes', whose masses depend strongly on the functional, and whose real carriers often hop as small polarons."}}, "run_times": {"this_property": ["r²SCAN+rVV10 single point with band energies, 7 runs (56 atoms, 24 k-points): from 8 s (bands at 14 k-points) to 34 s (bands at 320 k-points) on 16 vCPUs (AMD EPYC), summing to 2.4 min.", "BoltzTraP2, band interpolation and Boltzmann transport (56 atoms, 4 bands, 604 irreducible k-points): 28 s on 4 vCPUs (AMD EPYC).", "Together these used 41 vCPU-minutes."]}}